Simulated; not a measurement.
{"formula": "CsHg2VBr8", "space_group": "P-1", "property": "magnetic ground state among collinear orders", "method": {"name": "r²SCAN+rVV10", "program": "dft", "known_error": "On insulators without a U in our tests, it told rightly whether a magnet has a net moment or is an antiferromagnet in 124 of 135, missed measured ordered moments by 0.4 μB on average, and gave an order to 9 of 22 that really have none. Its competing phases and elements may have used any of our builds. Put on one zero, their energies agreed within 0.13 meV per atom in nine of ten, but about one magnetic run in fifty ended in another state."}, "notes": ["The moments are spins alone, and a site's is that within a sphere whose radius is about 0.4 of its atom's shortest bond.", "The values with spin–orbit coupling rest on a further run, with no atom moved and the spins started along c. All the others leave it out.", "Without a U, the gap in r²SCAN+rVV10 of a compound with moments on an open d shell can be several times too narrow."], "caution": "Some of these results are doubtful; see the notes after them.", "structure": {"cell": {"a": 6.653, "b": 7.109, "c": 8.698, "alpha": 75.39, "beta": 81.51, "gamma": 86.65}, "sites": [["Cs", "1a", 0, 0, 0], ["Hg", "2i", 0.5039, 0.5326, 0.2278], ["V", "1g", 0, 0.5, 0.5], ["Br", "2i", 0.072, 0.5355, 0.773], ["Br", "2i", 0.1896, 0.8016, 0.3675], ["Br", "2i", 0.3271, 0.2872, 0.4767], ["Br", "2i", 0.5272, 0.7726, 0.9511]], "relaxed_in": "r²SCAN+rVV10", "starting_structure": "a calculated one from the Alexandria database"}, "values": {"magnetic_order": "antiferromagnetic", "kind_of_order_is_decided_in_this_method": true, "net_moment_μB_per_formula_unit": 0.0, "site_moments_μB": {"V": [1.79, -1.79]}, "with_spin_orbit": {"sizes_of_spin_moments_μB": {"V": 1.79}}, "without_it_on_the_same_k_points": {"sizes_of_spin_moments_μB": {"V": 1.79}}, "list_of_orders": [{"order": "the ground state's order (spins opposed in all of the V–V pairs at 6.65 Å, none at 7.11 Å and all at 8.70 Å)", "energy_meV_per_magnetic_atom": -4.9}, {"order": "spins opposed in all of the V–V pairs at 6.65 Å, none at 7.11 Å and none at 8.70 Å", "energy_meV_per_magnetic_atom": -4.8}, {"order": "spins opposed in all of the V–V pairs at 6.65 Å, all at 7.11 Å and all at 8.70 Å", "energy_meV_per_magnetic_atom": -4.5}, {"order": "spins opposed in all of the V–V pairs at 6.65 Å, all at 7.11 Å and none at 8.70 Å", "energy_meV_per_magnetic_atom": -4.5}, {"order": "parallel spins", "energy_meV_per_magnetic_atom": 0}]}, "ground_state": {"method": "r²SCAN+rVV10", "program": "dft", "energy_above_hull_meV_per_atom": 45}, "notes_on_the_results": {"notes": ["By their coarse meshes of k-points, the list's energies can be several meV off.", "The crystal's relaxation moved far from the starting structure.", "The crystal's strongest bonds, judged by their lengths, formed layers before its relaxation, and now form a three-dimensional network.", "Spins are opposed in all of the V–V pairs at 6.65 Å and in none at 7.11 Å. The spins form alternating (101) layers, 5.5 Å apart. With its spins parallel, the net moment is 2.00 μB per formula unit, which counts the spin outside the spheres too.", "This is the lowest state found from 13 collinear starts. The list's distances and energies, per V, are from rougher runs with fewer k-points, on the structure relaxed from parallel spins. With the full k-points, and relaxed only where that promised a gain, this state lies 4.9 meV per V below parallel spins. Relaxing this order promised next to no gain, so its structure is the one to which the parallel start relaxed. The list leaves out further states, from 0.0 up."]}}